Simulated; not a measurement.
{"step": "SiClCH3* → CH3* + SiCl*", "face": "Mo₃Si(110)", "about": "Part of a network of reactions for the thermal atomic layer deposition of Mo3Si on itself. The slab was cut from the crystal at rev-vdW-DF2's lattice (a = 4.891 Å), and is 6.7 Å thick, with its lowest 44% of atoms held and Si outermost. In rev-vdW-DF2 it had the lowest surface energy of 15 endings of 5 low-index faces that aren't polar, each in its smallest cell, at chemical potentials midway between those of the film's equilibria with its two neighbouring solids. In rev-vdW-DF2's tests of this slab with Cl, CO and an adatom, a finer k-mesh than the energies' moved an energy of adsorption by up to 0.008 eV (0.5%), a wider cell (where the site was the same) by 0.005 eV (0.3%), and more held layers by 0.05 eV (3.1%), where the percentages are of those energies' mean size.", "method": "Plane-wave PAW DFT in our DFT code. rev-vdW-DF2 made the structures and vibrations, from starts that learned potentials proposed, and r²SCAN+rVV10, optB88-vdW and RPBE are single points on those structures. optB88-vdW is close kin to rev-vdW-DF2, so their agreement shows little, and RPBE has no dispersion, so it binds large fragments too weakly. A star marks what is adsorbed. Each fragment is alone in its cell on a clean face, where a film that grows is crowded and rough. Energies are electronic, with no zero-point energy unless they say so. The slab is Mo48Si24, with its lowest 32 atoms held, in a cell of 1.35 nm² by 25 Å, with a dipole correction. Its k-mesh is 2×2 shifted for structures and 3×3 shifted for energies, which are extrapolated from a Gaussian smearing of 0.2 eV. Each energy had a search for lower electronic states. rev-vdW-DF2's also tested for a magnet, and the other methods have spin only where it found one. Wavenumbers are with the slab held still, so by the reduced mass the stretch of a bond to one of its atoms is too low, by up to about half where that atom is much the lighter. Reactants and products are each at their lowest found, and apart, from runs that aren't among those timed here. Atoms count as bonded within 1.22 times the sum of their covalent radii plus 0.1 Å, and hollows of different stacking aren't told apart.", "search": "The learned potential PET-MAD began 18 scans and 40 guesses with the bonds half made, and refined the lowest, which it also tried at 24 other places. Another learned potential climbed from 32 copies of the lowest tops. DFT tried 4 of the lowest paths, and a lower one may exist. Moves between sites and conformers are taken to be faster than the step. One calculator jumped between all these structures, which is the likely cause of any warning on its trajectory's energy.", "known_errors": ["Against 15 barriers of small molecules on Ru, Rh, Ir and NiAl, derived from measurements (three are those of functionals that match molecular beams, one of them RPBE), the mean absolute error was 0.41 eV (46% of the mean size) in rev-vdW-DF2, 0.50 (55%) in r²SCAN+rVV10, 0.35 (39%) in optB88-vdW and 0.16 (18%) in RPBE. On average rev-vdW-DF2 put the 7 from the gas 0.56 eV (77%) too low, the 5 splittings on the surface 0.29 eV (31%) too low and the 3 recombinations 0.28 eV (22%) too high. In rev-vdW-DF2, 29 differences between them of over 0.2 eV (0.87 on average) were 58% off, and 86% had the right sign. So rev-vdW-DF2 missed our pass mark (0.2 eV and 25%, with differences under 50% off and 85% right in sign). RPBE met it. Trends between faces are barely tested. No measured case had a halogen, a precursor or a large ligand, or was on Mo or a silicide.", "A random 162 steps were searched again on PET-MAD alone, about three times as hard and from another seed. In rev-vdW-DF2 its top was over 0.1 eV lower (about 14% of a typical barrier) in 24, and that much higher in 11. Only 10 of the lower ones were converged saddles that lead to the products, and those were at most 0.5 eV lower.", "As a test of the program alone, VASP made r²SCAN+rVV10 single points on the same structures for 1099 steps of smaller fragments without spin. Its barriers differed from our DFT code's by a mean 0.004 eV (0.6% of their mean size), and by at most 0.03."], "outcome": "The top is a saddle that was converged on DFT's forces, with a negative curvature along its mode. DFT relaxations from its two sides gave the structures before and after it. Those could stop at 0.05 eV/Å, so either may be a shelf and no true minimum.", "top_above_the_reactants_eV": {"rev-vdW-DF2": 1.24, "r²SCAN+rVV10": 1.28, "optB88-vdW": 1.28, "RPBE": 1.25, "range": "0.04 eV, 3% of their mean size (0.04 eV without RPBE)"}, "reaction_energy_eV": {"rev-vdW-DF2": 0.26, "r²SCAN+rVV10": 0.24, "optB88-vdW": 0.29, "RPBE": 0.11, "range": "0.18 eV, 80% of their mean size (0.05 eV without RPBE)", "signs": "agree"}, "rates": {"about": "By transition-state theory, at kT/h over the highest in free energy of the top and the two sides, with no tunnelling, diffusion or count of equivalent paths. Where two fragments meet, a constant is per site, and is to be multiplied by both coverages. The adsorbate's atoms vibrate harmonically on a rigid slab, with imaginary modes and those under 50 cm⁻¹ raised to that, which understates the entropy of what is loosely bound.", "°C": [200, 300, 400], "forward": {"rev-vdW-DF2_zero_point_change_to_the_top_eV": -0.02, "rev-vdW-DF2_prefactor_over_the_top_at_300_°C_per_s": "2.8e+12", "log10_rate_constant_per_s": {"rev-vdW-DF2": [-0.5, 1.8, 3.4], "r²SCAN+rVV10": [-1.0, 1.4, 3.0], "optB88-vdW": [-1.0, 1.4, 3.1], "RPBE": [-0.7, 1.6, 3.2], "range": [0.5, 0.4, 0.4], "range_without_RPBE": [0.5, 0.4, 0.4]}}, "backward": {"rev-vdW-DF2_zero_point_change_to_the_top_eV": 0.0, "rev-vdW-DF2_prefactor_over_the_top_at_300_°C_per_s": "3.5e+11", "log10_rate_constant_per_s": {"rev-vdW-DF2": [1.2, 3.0, 4.3], "r²SCAN+rVV10": [0.4, 2.4, 3.7], "optB88-vdW": [1.0, 2.9, 4.2], "RPBE": [-0.6, 1.5, 3.0], "range": [1.8, 1.5, 1.3], "range_without_RPBE": [0.8, 0.6, 0.6]}}}, "in_rev-vdW-DF2": {"apart": {"SiClCH3*": "Si to 1 Mo and 1 Si; Cl to 1 Mo", "CH3*": "C to 1 Si", "SiCl*": "Si to 2 Mo and 2 Si"}, "along_the_path": {"before": {"eV_against_the_top_on_the_structures_mesh": -0.99, "parting_C1–Si5_Å": 1.88, "bonded": "Si to 1 Mo and 1 Si"}, "top": {"eV_against_the_top_on_the_structures_mesh": 0.0, "parting_C1–Si5_Å": 2.65, "bonded": "C to 1 Mo; Si to 2 Mo and 2 Si"}, "after": {"eV_against_the_top_on_the_structures_mesh": -0.95, "parting_C1–Si5_Å": 4.44, "bonded": "C to 1 Si; Si to 2 Mo and 2 Si"}}, "at_the_top": {"bonds_to_the_slab_Å": {"C1–Mo(s)": [2.37], "Si5–Mo(s)": [2.42, 2.53], "Si5–Si(s)": [2.49, 2.51]}, "own_bonds_Å": {"C1–H2": 1.1, "C1–H3": 1.1, "C1–H4": 1.1, "Si5–Cl6": 2.06}, "bader_charge_e": -0.36, "bader_charges_e": {"C1": -0.33, "H2": 0.01, "H3": 0.0, "H4": 0.0, "Si5": 0.68, "Cl6": -0.72}, "work_function_eV": {"clean": 4.7, "with_it": 4.81}, "d_band_centre_of_the_bonded_atoms_when_clean_eV": -0.28, "largest_move_of_a_slab_atom_Å": 0.31, "wavenumbers_cm-1": "81i 57 110 156 176 186 206 250 363 569 673 734 1160 1393 1427 2933 3004 3043", "structure_Å": "C1 0.00 0.00 1.92; H2 -0.91 -0.16 2.51; H3 0.15 1.08 1.76; H4 0.87 -0.34 2.50; Si5 0.35 -2.57 1.36; Cl6 0.42 -2.82 3.40; Mo(s) -0.08 -0.74 -0.34; Mo(s) 0.66 -3.96 -0.59; Si(s) -1.71 -2.98 0.02; Si(s) 2.30 -1.73 0.01"}}, "run_times": ["a search for a fragment's poses with the learned potential PET-MAD (78 atoms): 406 s on 16 vCPUs (AMD EPYC).", "a search for a step's saddles with the learned potential PET-MAD (78 atoms): 1,117 s on 16 vCPUs (AMD EPYC).", "rev-vdW-DF2 search for a saddle and its ends in our DFT code, with the learned potential PET-MAD choosing the steps, 2 runs (78 atoms): 640 to 1,529 s each on 16 vCPUs (AMD EPYC).", "rev-vdW-DF2 relaxation of a slab in our DFT code (72 atoms): 31 s on 16 vCPUs (AMD EPYC).", "rev-vdW-DF2 single point on a slab in our DFT code, with a search for lower electronic states, 3 runs (72 to 78 atoms): 15 to 498 s each on 16 vCPUs (AMD EPYC).", "r²SCAN+rVV10 single point on a slab in our DFT code, with a search for lower electronic states, 2 runs (72 to 78 atoms): 108 to 299 s each on 16 vCPUs (AMD EPYC).", "optB88-vdW single point on a slab in our DFT code, with a search for lower electronic states, 2 runs (72 to 78 atoms): 43 to 79 s each on 16 vCPUs (AMD EPYC).", "RPBE single point on a slab in our DFT code, with a search for lower electronic states, 2 runs (72 to 78 atoms): 35 to 71 s each on 16 vCPUs (AMD EPYC, Intel Xeon).", "searches for saddles and their ends with a learned potential, and not DFT (78 atoms): 28 s on one shared H100.", "rev-vdW-DF2 force constants of an adsorbate by finite differences in our DFT code (78 atoms): 848 s on 16 vCPUs (AMD EPYC)."]}